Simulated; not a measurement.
{"formula": "LiFe2F6", "space_group": "P4_2nm", "property": "magnetic ordering temperature, exchange couplings and magnons", "method": {"name": "r²SCAN+U (U = 2.5 eV on Fe) fit to collinear orders' energies, with a classical Monte Carlo", "program": "The DFT code and UppASD 6.0.2", "known_error": "On oxides and fluorides with a U it was mostly too low, and came within a quarter of the measured ordering temperature for 7 of 9 in our first test but only 1 of 11 in a second, where it gave 0.1 to 2 times the measured one, and it was far too high for a ferromagnetic iodide."}, "notes": ["The couplings are from the energies of collinear orders, with the relaxed crystal held. 12 runs were made, in cells of up to 36 atoms. The k-meshes have 75 to 100 points.", "The magnons are from linear spin-wave theory without anisotropy.", "The Curie–Weiss temperature is much rougher than an ordering temperature, and can have the wrong sign where couplings compete.", "A coupling's neighbours are the number of such pairs that an atom of its first site has, on average.", "With a U the couplings and magnons may still be too strong. Classical spins order too low, which can hide that in the temperature.", "An element's sites are numbered as they come in the structure.", "The remaining notes are on the crystal's structure and ground state.", "In our tests on five chlorides and bromides, the gap in r²SCAN with a U was up to 1.5 eV too narrow. We have tested no fluoride, whose gap may be several eV too narrow.", "r²SCAN+U can choose the wrong magnetic order, or give one to a crystal that really has none."], "values": {"neel_temperature_K": 97, "mean_field_temperature_K": 157, "curie_weiss_temperature_K": -129, "model_keeps_the_order": true, "magnon_bandwidth_meV": 21, "fastest_magnon_speed_km_per_s": 5.4, "slowest_magnon_speed_km_per_s": 3.2, "mean_spins_with_what_they_induce_μB": {"Fe1": 4.0, "Fe2": 5.0}, "chief_couplings": [{"pair": "Fe1–Fe2", "distance_Å": 3.09, "neighbours": 1, "spins": "parallel", "J_meV": 3.8}, {"pair": "Fe1–Fe2", "distance_Å": 3.65, "neighbours": 2, "spins": "opposed", "J_meV": -12.2}, {"pair": "Fe1–Fe2", "distance_Å": 3.65, "neighbours": 2, "spins": "opposed", "J_meV": -6.5}, {"pair": "Fe1–Fe2", "distance_Å": 5.59, "neighbours": 4, "spins": "parallel", "J_meV": -0.1}, {"pair": "Fe2–Fe2", "distance_Å": 4.67, "neighbours": 4, "spins": "parallel", "J_meV": -0.08}]}, "structure": {"cell": {"a": 4.666, "c": 9.287}, "sites": [["Li", "2a", 0, 0, 0], ["Fe", "2a", 0, 0, 0.3301], ["Fe", "2a", 0, 0, 0.6624], ["F", "4c", 0.1986, 0.1986, 0.5072], ["F", "4c", 0.1952, 0.1952, 0.8222], ["F", "4c", 0.2074, 0.2074, 0.1606]], "relaxed_in": "r²SCAN+U (U = 2.5 eV on Fe)", "starting_structure": "a measured one from the Crystallography Open Database"}, "measured": ["The measured magnetic order is antiferromagnetic, by neutron diffraction, on a powder, at low temperature (quoted by Lin et al., arXiv:1711.06981, 2017).", "The measured Néel temperature is 105 K, by neutron diffraction, on a powder (quoted by Lin et al., arXiv:1711.06981, 2017).", "A real order can be non-collinear, or repeat over a longer distance than any of the few arrangements that are calculated."], "ground_state": {"method": "r²SCAN+U", "program": "dft", "energy_above_hull_meV_per_atom": 0, "magnetic_order": "antiferromagnetic"}, "notes_on_the_results": {"notes": ["They are fitted to E = −Σ J e·e over pairs of unit vectors, so a positive J favours parallel spins. There are 7 couplings, out to 5.7 Å, which take in those of longer bonds. Of the couplings, 2 are too small to tell from none, and taken as none. The fit misses the energies by 0.08 meV per spin, where those energies span 41 meV per spin.", "All of one atom's couplings add up to: Fe1 +40.8, Fe2 +40.5 meV. In such a sum each counts as positive where it favours this order. In the model, parallel spins lie 37 meV per spin above this order, with the structure held.", "In the model this order is stable against every small turn, so no spiral, canting or other order lies lower.", "With the same couplings, quantum spins that all had one S would have mean-field and Curie–Weiss temperatures (S + 1)/S times as large as these classical ones. But the model's moments differ in size, and if the real spins do too, no such factor holds."]}, "run_times": {"this_property": ["r²SCAN+U single point, 4 runs (18 atoms, 100 k-points, spin-polarised): 28 to 39 s each on 4 vCPUs (AMD EPYC), summing to 2.2 min.", "r²SCAN+U single point, 8 runs (36 atoms, 75 k-points, spin-polarised): 21 to 47 s each on 16 vCPUs (AMD EPYC), summing to 3.7 min.", "UppASD, classical Heisenberg Monte Carlo temperature scan with the model's ground state and spin waves (4 spins and 22 couplings per cell, supercells of some thousands of spins): 21 s on 16 vCPUs (AMD EPYC).", "Together these used 73 vCPU-minutes."]}}